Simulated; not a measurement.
{"formula": "MnPd6Cu5", "space_group": "Cmmm", "property": "Bader charges", "method": {"name": "r²SCAN, with Bader's analysis of the density", "program": "our DFT code", "known_error": "In our tests on over 100 crystals, our DFT code's and VASP's mean charges of an element differed by 0.01 e in the median, and by about 0.3 e at most, in perchlorates, where our DFT code's match a calculation with all the electrons."}, "notes": ["Sites are numbered by element in the order of the structure's list, and are given only where an element's atoms differ by 0.05 e or more.", "A Bader charge is not an oxidation state: in a salt it's usually smaller, and in an alloy it also counts how the atoms share the space.", "Our own script averages the atoms' charges, and gives any maximum of the density on a bond between two like atoms of a non-metal or metalloid to those atoms.", "Electrons between the atoms, as in an electride, count as an atom's unless the density has a maximum there.", "The remaining notes are on the crystal's structure and ground state.", "r²SCAN can give a metal moments that are too large, or that the real one lacks, and can choose the wrong order."], "values": {"mean_charges_e": {"Mn": 0.94, "Pd": -0.35, "Cu": 0.23}, "charges_of_unlike_sites_e": {"Pd1": -0.39, "Pd2": -0.33}, "mean_basin_volumes_Å3": {"Mn": 10.4, "Pd": 16.0, "Cu": 11.1}}, "structure": {"cell": {"a": 4.237, "b": 12.702, "c": 6.01}, "sites": [["Mn", "2a", 0, 0, 0], ["Pd", "4l", 0, 0.5, 0.2538], ["Pd", "8n", 0, 0.1685, 0.2524], ["Cu", "2d", 0, 0, 0.5], ["Cu", "4i", 0, 0.3334, 0], ["Cu", "4j", 0, 0.3347, 0.5]], "relaxed_in": "r²SCAN", "starting_structure": "a calculated one from the Open Quantum Materials Database"}, "ground_state": {"method": "r²SCAN", "program": "our DFT code", "energy_above_hull_meV_per_atom": 0, "magnetic_order": "antiferromagnetic"}, "run_times": {"this_property": ["Our DFT code, r²SCAN single point with Bader charges (24 atoms, 288 k-points, spin-polarised): 82 s on 16 vCPUs (AMD EPYC)."]}}